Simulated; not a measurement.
{"formula": "Cu2O", "space_group": "I4_1/amd", "property": "Raman spectrum", "method": {"name": "harmonic modes at Γ, from force constants, Born charges and Raman tensors by perturbation theory in r²SCAN, with Placzek's formula for a powder's areas at 532 nm and 300 K, off resonance", "program": "The DFT code, with our own scripts for the modes, their symmetries and their areas", "known_error": "In our tests on 40 insulators, half of 110 measured Raman lines were met within 1.4%, and nine in ten within 7%."}, "notes": ["Strongest means of largest area. Widths aren't calculated, and a narrow line may stand taller.", "Only a few kinds of bond are examined in naming a mode's motion, so it may also stretch others.", "The remaining notes are on the crystal's structure and ground state.", "r²SCAN binds monovalent Cu in oxides too weakly against divalent Cu and the metal, by about 0.1 eV for each Cu atom in our test against measurement. So it makes Cu₂O unstable against CuO and Cu, though the real one is stable.", "r²SCAN puts Cu's and Ag's filled d levels too high, so such a compound's gap is typically 0.8 to 1.5 eV too narrow, and can close."], "caution": "Some of these results are doubtful; see the notes after them.", "structure": {"origin_choice": 2, "cell": {"a": 3.702, "c": 10.151}, "sites": [["Cu", "8e", 0, 0.25, 0.1538], ["O", "4a", 0, 0.75, 0.125]], "relaxed_in": "r²SCAN", "starting_structure": "a calculated one from the Open Quantum Materials Database"}, "values": {"lines_allowed_by_symmetry": 6, "strongest_line_cm-1": null, "strongest_line_percent_of_area": null, "strongest_line_efficiency_1e-9_per_cm_per_sr": null, "total_efficiency_1e-9_per_cm_per_sr": null, "lines": [{"frequency_cm-1": 72, "symmetry": "Eg", "area_percent_of_strongest": null, "kinetic_energy_and_motion": "Cu 91%"}, {"frequency_cm-1": 106, "symmetry": "B1g", "area_percent_of_strongest": null, "kinetic_energy_and_motion": "Cu 100%"}, {"frequency_cm-1": 112, "symmetry": "A1g", "area_percent_of_strongest": null, "kinetic_energy_and_motion": "Cu 100%"}, {"frequency_cm-1": 142, "symmetry": "Eg", "area_percent_of_strongest": null, "kinetic_energy_and_motion": "Cu 91%"}, {"frequency_cm-1": 248, "symmetry": "B1g", "area_percent_of_strongest": null, "kinetic_energy_and_motion": "O 100%"}, {"frequency_cm-1": 645, "symmetry": "Eg", "area_percent_of_strongest": null, "kinetic_energy_and_motion": "O 82%, Cu 18%; stretches Cu–O"}], "optical_modes_by_where_symmetry_allows_them": {"Raman": "A1g + 2B1g + 3Eg", "infrared": "A2u + 2Eu", "neither Raman nor infrared": "B2u"}, "mean_electronic_permittivity": 14.07}, "measured": ["Measured on Cu2O (Pn-3m): electronic permittivity 6.46.", "Measured on Cu2O (phase not stated): electronic permittivity 6.46 (at 5 K or lower).", "Measured on Cu2O (Pn-3m): electronic permittivity 6.2 (298 K)."], "ground_state": {"method": "r²SCAN", "program": "dft", "energy_above_hull_meV_per_atom": 126, "magnetic_order": "none"}, "notes_on_the_results": {"notes": ["In r²SCAN the least direct gap is only 0.64 eV, under our limit of 0.7 eV, below which a response of third order depends strongly on the gap, and may not be converged. So the lines' areas are unsettled, and nothing that rests on them counts as a value.", "By the unsettled areas, the line of largest area, at 248 cm⁻¹ and of symmetry B1g, has an efficiency of 9602 × 10⁻⁹ per cm and steradian, and 45% of the area of all the lines. Together, they have 21291 × 10⁻⁹ per cm and steradian.", "In the vibration at 248 cm⁻¹, with the largest move of an atom taken as 0.1 Å, the first-order changes of length include −0.02 to +0.02 Å for Cu–O (1.87 Å long).", "With a least direct gap of only 0.64 eV in r²SCAN, the Raman strengths are rough, and in our test a gap of 1.2 eV gave ZnO the wrong strongest line. They grow fast as a gap narrows, so any error in the gap shows in them, and a laser of 2.33 eV that is near the real gap, or above it, gives other strengths, by resonance.", "A separate calculation of its harmonic spectrum, by frozen waves, found no imaginary mode at its own wavevectors.", "The remaining notes are on the crystal's structure and ground state.", "The crystal's relaxation began in space group P4_32_12 with 12 atoms in the primitive cell, and ended within 0.03 Å of the higher symmetry of space group I4_1/amd.", "Another structure of this formula, a measured one (COD 9007497) in space group Pn-3m, lies 100 meV per atom below the crystal."]}, "run_times": {"this_property": ["r²SCAN DFPT Γ-point phonons, permittivity and Born charges with their ground state (6 atoms, 576 k-points, 1,944-point k-mesh for the density and further k-points of its own for the field's response): 90 s on 16 vCPUs (Intel Xeon).", "r²SCAN DFPT Raman tensors and χ⁽²⁾ with their ground state (6 atoms, 6×6×6 k-mesh, 18×18×18 k-mesh for the density and further k-points of its own for the field's response): 13 min on 16 vCPUs (Intel Xeon).", "Together these used 3.8 vCPU-hours."]}}